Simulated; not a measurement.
{"formula": "Ni15CuAl4", "space_group": "P4/mmm", "property": "pair of antisites", "of": {"defect": "Cu and Ni on each other's sites", "charge": 0}, "method": {"name": "r²SCAN supercell, relaxed in a fixed cell", "program": "dft", "known_error": "It wasn't checked against measurement; in our tests larger cells changed it by up to 0.52 eV, and may change it by more where the two atoms aren't neighbours or leave their sites."}, "notes": ["Two nearby atoms of unlike elements, from among Al, Cu and Ni, were exchanged in a ferromagnetic supercell of 160 atoms that repeats every 10.0 Å, and all atoms were relaxed in the fixed cell.", "An element's sites are numbered in the order in which the structure lists them.", "The remaining notes are on the crystal's structure and ground state.", "r²SCAN can give a metal moments that are too large, or that the real one lacks, and can choose the wrong order."], "values": {"energy_to_exchange_two_nearby_atoms_eV": -0.09}, "structure": {"cell": {"a": 3.522, "c": 17.601}, "sites": [["Ni", "1a", 0, 0, 0], ["Ni", "2e", 0, 0.5, 0.5], ["Ni", "2g", 0, 0, 0.1993], ["Ni", "2g", 0, 0, 0.3997], ["Ni", "4i", 0, 0.5, 0.0989], ["Ni", "4i", 0, 0.5, 0.2993], ["Cu", "1c", 0.5, 0.5, 0], ["Al", "2h", 0.5, 0.5, 0.1989], ["Al", "2h", 0.5, 0.5, 0.3999]], "relaxed_in": "r²SCAN", "starting_structure": "a calculated one from the Alexandria database"}, "ground_state": {"method": "r²SCAN", "program": "dft", "energy_above_hull_meV_per_atom": 16, "magnetic_order": "ferromagnetic"}, "notes_on_the_results": {"notes": ["The cheapest pair is Cu–Ni1 (2.49 Å), whose exchange takes −0.09 eV. Since that is below zero, the crystal is lower with some atoms exchanged than in this order.", "The mean distance to the atoms that were nearest to each site goes from 2.48 to 2.47 Å with Ni on Cu's site (1 Cu and 11 Ni) and from 2.48 to 2.49 Å with Cu on Ni1's site (9 Ni and 3 Cu).", "The exchanged atoms' moments: Ni +0.9 μB, against +0.6 on its own site. Each is counted in a sphere whose size follows the atom's shortest bond, so part of a change can come from that. It changes the crystal's net moment by +0.36 μB.", "A learned potential (PET-OMat) gave DFT its first guesses, and found no other low minimum by pushing the atoms around this pair, leaving aside any in which it goes back. Also relaxed: Cu–Ni5 (2.48 Å), 0.06 eV higher; Cu–Ni4 (7.46 Å), 0.15 eV higher; Cu–Ni3 (4.30 Å), 0.16 eV higher; Cu–Ni6 (5.55 Å), 0.17 eV higher; Al1–Cu (3.50 Å), 0.27 eV higher; Al2–Cu (7.87 Å), 0.36 eV higher; Al2–Cu (7.04 Å), 0.36 eV higher; Al1–Ni1 (4.30 Å), 0.59 eV higher; Al1–Ni5 (2.49 Å), 0.68 eV higher; Al2–Ni1 (7.47 Å), 0.81 eV higher; Al1–Ni3 (2.49 Å), 1.01 eV higher; Al1–Ni6 (2.49 Å), 1.02 eV higher; and 4 more. Part of that comparison is only on the relaxation's coarser k-points. Further pairs were relaxed only with that potential, which puts Al1–Ni2 (5.58 Å), Al1–Ni4 (4.32 Å) and Al2–Ni3 (4.32 Å) higher, though it can misrank them."]}, "run_times": {"this_property": ["Choice of a supercell: 1 s on 16 vCPUs (AMD EPYC).", "The learned potential PET-OMat, relaxations of a supercell with an antisite pair (160 atoms, 20 defect positions): 67 s on 16 vCPUs (AMD EPYC).", "r²SCAN relaxation in a fixed cell, 18 runs (160 atoms, 8 k-points, spin-polarised): from 3.1 min (3 steps) to 14 min (4 steps) on 16 vCPUs, summing to 1.9 h.", "r²SCAN single point, 31 runs (spin-polarised): from 72 s (20 atoms, 768 k-points) to 13 min (160 atoms, 8 k-points) on 16 vCPUs, summing to 3.2 h.", "r²SCAN single point (20 atoms, 64 k-points, spin-polarised): 46 s on 4 vCPUs (Intel Xeon).", "r²SCAN single point, 3 runs (160 atoms, 96 k-points, spin-polarised): 28 to 49 min each on 32 vCPUs (Intel Xeon), summing to 1.8 h.", "Together these used 141 vCPU-hours.", "Its runs, timed or not, include those on the perfect crystal."]}}